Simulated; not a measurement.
{"formula": "MnSnO3", "space_group": "R3c", "property": "Mössbauer parameters", "of": {"nucleus": "119Sn"}, "method": {"name": "r²SCAN", "program": "dft", "known_error": "In our tests its isomer shifts missed 27 measured ones by 0.12 mm/s on average, and its splittings were typically a quarter off, and too large for tin(II)."}, "notes": ["Those differ slightly, which adds to the error of any difference between the runs, and can by itself fail a check.", "The parameters are for atoms at rest. Velocities are for the γ ray of 23.87 keV. They are calculated without the U, on the structure and in the magnetic order that r²SCAN+U gave. The splitting has the sign of eQVzz, for the excited level's tabulated quadrupole moment Q of −132 mb (Stone, IAEA, INDC(NDS)-0833, 2021).", "The hyperfine field rests on the calculated magnetic order, leaves out its orbital and dipolar parts, and isn't given as a value. At Sb in Pd₂MnSb it was 15% too large (Phys. Rev. C 13, OSTI 7362589).", "The isomer shift is against CaSnO₃ or SnO₂, from the density at the nucleus by a straight line that is fitted to the measured shifts of 27 sites. How well it ranks similar crystals hasn't been tested.", "Spin–orbit coupling is left out, which can move the gradients at and beside Sn. In our tests it moved some heavy elements' by next to nothing, and Bi's in Bi₂Se₃ by over half.", "The gradients are those of the magnetic state, whose order, uneven filling of the orbitals or slight distortion can give a site a gradient or an asymmetry that the structure's symmetry forbids.", "The remaining notes are on the crystal's structure and ground state.", "In our tests on oxides of divalent Mn or Ni, the gap in r²SCAN with a U was mostly too narrow, by up to 1.8 eV.", "r²SCAN+U can choose the wrong magnetic order, or give one to a crystal that really has none."], "caution": "The crystal's structure or ground state is in some doubt; see the notes after the results.", "values": {"sites": {"Sn": {"isomer_shift_mm_per_s": 0.16, "quadrupole_splitting_mm_per_s": -0.12, "Vzz_1e21_V_per_m2": 1.43, "asymmetry": 0, "Vzz_axis": "along c", "contact_hyperfine_field_T": null}}}, "structure": {"cell": {"a": 5.393, "c": 14.071}, "sites": [["Mn", "6a", 0, 0, 0], ["Sn", "6a", 0, 0, 0.2186], ["O", "18b", 0.0497, 0.3544, 0.2885]], "relaxed_in": "r²SCAN+U (U = 1.7 eV on Mn)", "starting_structure": "a calculated one from the Materials Cloud three-dimensional crystals database, as copied in the data set Massive Atomic Diversity"}, "ground_state": {"method": "r²SCAN+U", "program": "dft", "energy_above_hull_meV_per_atom": 14, "magnetic_order": "antiferromagnetic"}, "notes_on_the_results": {"notes": ["At Sn the calculation gives a contact hyperfine field of size 7.1 T.", "By Löwdin's projections, Sn's valence shell holds 0.84 s and 1.52 p electrons, of which the p orbital along the axis of Vzz holds 0.51 electrons, and the two across it 0.51 each on average. These counts move charge from anions to cations, so they compare only between sites with like neighbours, and to about 0.03 electron. In our tests an imbalance of under 0.2 electron followed the gradient poorly. In a few test crystals an s electron was worth about +3.6 mm/s of shift, and a p electron −0.4.", "The remaining notes are on the crystal's structure and ground state.", "Another structure of this formula, a measured one (COD 1004021) in space group R-3, lies 12 meV per atom below the crystal."]}, "run_times": {"this_property": ["r²SCAN single point, 2 runs (10 atoms, spin-polarised): 9 s (108 k-points) and 24 s (7×7×7 k-mesh) on 4 vCPUs (AMD EPYC).", "r²SCAN single point with electric field gradients (10 atoms, 7×7×7 k-mesh, spin-polarised): 48 s on 4 vCPUs (AMD EPYC).", "r²SCAN single point (10 atoms, 7×7×7 k-mesh, spin-polarised): 49 s on 4 vCPUs (AMD EPYC).", "Together these used 8.7 vCPU-minutes."]}}